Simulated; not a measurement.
{"formula": "Th3CmO8", "space_group": "R-3m", "property": "electric field gradients and quadrupole couplings", "method": {"name": "r²SCAN", "program": "dft", "known_error": "In our tests on 74 crystals, none a known magnet or with a U, 83 quadrupole couplings lay typically 10% from the measured ones, but small ones can be far off, and in four salts with nearly degenerate d orbitals Fe's Mössbauer splittings were mostly 1.6 to 3 times too large."}, "notes": ["The gradients are for atoms at rest. Vzz is the tensor's principal value of largest size. A coupling is the size of eQVzz/h, for the isotope's tabulated quadrupole moment Q (Stone, IAEA, INDC(NDS)-0833, 2021). A site's number counts its element's sites in the structure's order.", "Spin–orbit coupling is left out, which can move the gradients at and beside Th and Cm. In our tests it moved some heavy elements' by next to nothing, and Bi's in Bi₂Se₃ by over half.", "We haven't compared a gradient at Th1 and Th2 with measurement, so the known error doesn't cover it.", "The gradients are those of the magnetic state, whose order, uneven filling of the orbitals or slight distortion can give a site a gradient or an asymmetry that the structure's symmetry forbids. Where it makes a site's atoms differ, the largest is given. An NQR line leaves out the hyperfine field of that order, which would split it.", "The remaining notes are on the crystal's structure and ground state.", "Nearly all the compounds of Cm from which the hull is built are copies of like elements' compounds, so a missing competing phase is likelier than usual.", "A partly filled 5f shell has several states in r²SCAN, and a calculation can end in one that is up to 0.1 eV per atom above the lowest, with another gap and another ranking of the magnetic orders.", "The ground state's moments on curium are the spins alone, without the orbital moments that spin–orbit coupling brings. The real moments on curium, and their order, may be quite different, or they may vanish.", "r²SCAN can choose the wrong magnetic order in a metal."], "caution": "Some of these results are doubtful; see the notes after them.", "structure": {"cell": {"a": 3.932, "c": 38.493}, "sites": [["Th", "3a", 0, 0, 0], ["Th", "6c", 0, 0, 0.2486], ["Cm", "3b", 0, 0, 0.5], ["O", "6c", 0, 0, 0.0634], ["O", "6c", 0, 0, 0.1857], ["O", "6c", 0, 0, 0.3121], ["O", "6c", 0, 0, 0.439]], "relaxed_in": "r²SCAN", "starting_structure": "a guess, made by putting other elements into another crystal's structure, with its cell estimated from like compounds, by learned potentials and a fit to DFT's volumes"}, "values": {"sites": {"Th1": {"Vzz_1e21_V_per_m2": 3.88, "asymmetry": 0.0, "isotope": "229Th", "quadrupole_coupling_size_MHz": 292, "highest_NQR_line_MHz": 87.5}, "Th2": {"Vzz_1e21_V_per_m2": 1.75, "asymmetry": 0.0, "isotope": "229Th", "quadrupole_coupling_size_MHz": 132, "highest_NQR_line_MHz": 39.5}, "Cm": {"Vzz_1e21_V_per_m2": null}, "O1": {"Vzz_1e21_V_per_m2": 0.07, "asymmetry": 0.0, "Vzz_axis": "along c (towards a neighbouring Th)", "isotope": "17O", "quadrupole_coupling_size_MHz": 0.04, "highest_NQR_line_MHz": 0.012}, "O2": {"Vzz_1e21_V_per_m2": -3.3, "asymmetry": 0.0, "Vzz_axis": "along c (towards a neighbouring Th)", "isotope": "17O", "quadrupole_coupling_size_MHz": 2.04, "highest_NQR_line_MHz": 0.613}, "O3": {"Vzz_1e21_V_per_m2": 0.15, "asymmetry": 0.0, "Vzz_axis": "along c (towards a neighbouring Th)", "isotope": "17O", "quadrupole_coupling_size_MHz": 0.092, "highest_NQR_line_MHz": 0.028}, "O4": {"Vzz_1e21_V_per_m2": 1.7, "asymmetry": 0.0, "Vzz_axis": "along c (towards a neighbouring Cm)", "isotope": "17O", "quadrupole_coupling_size_MHz": 1.05, "highest_NQR_line_MHz": 0.315}}}, "ground_state": {"method": "r²SCAN", "program": "dft", "energy_above_hull_meV_per_atom": 13, "magnetic_order": "ferromagnetic", "kind_of_order_is_decided_in_this_method": false}, "notes_on_the_results": {"notes": ["In 10²¹ V/m², Vzz comes out as −7.09 (asymmetry 0.00) at Cm. That isn't given as a value, since the f shell may be partly filled, and this calculation can't be relied on for which of its orbitals are filled.", "By Löwdin's projections, O2's p orbital along the axis of Vzz holds 1.66 electrons, and the two across it 1.58 each on average; O3's p orbital along the axis of Vzz holds 1.63 electrons, and the two across it 1.63 each on average; O4's p orbital along the axis of Vzz holds 1.61 electrons, and the two across it 1.64 each on average. These counts move charge from anions to cations, so they compare only between sites with like neighbours, and to about 0.03 electron. In our tests an imbalance of under 0.2 electron followed the gradient poorly.", "At Th1 and Th2, a coarser mesh of k-points may change the gradient by up to a quarter, or by 0.04 × 10²¹ V/m² where it is small.", "The remaining notes are on the crystal's structure and ground state.", "The magnetic order is undecided, since the lowest states are too close to rank with confidence.", "The ground state's Fermi level lies about 0.9 eV below a gap of about 2.2 eV, with 1 hole between them for every 12 atoms. r²SCAN puts the filled 5f levels of curium too high and the empty ones too low, which can close a gap, and then makes its magnetic order unreliable. Such salts are usually insulators, so the real crystal may well have a gap."]}, "run_times": {"this_property": ["r²SCAN single point with electric field gradients, 2 runs (12 atoms, spin-polarised): 52 s (675 k-points) and 67 s (1,024 k-points) on 16 vCPUs (Intel Xeon).", "r²SCAN single point (12 atoms, 1,600 k-points, spin-polarised): 48 s on 16 vCPUs (Intel Xeon).", "Together these used 45 vCPU-minutes."]}}